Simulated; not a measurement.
{"formula": "Cu2Hg0.25Mn0.75SiSe4", "space_group": "Pmn2_1", "property": "random alloy", "of": {"alloy": "Cu2Hg1-xMnxSiSe4", "x": 0.75}, "method": {"name": "r²SCAN on a special quasirandom cell of 128 atoms, at 0 K and without the entropy of mixing; the gap is HSE06's without spin–orbit coupling, from that cell's highest filled level to its lowest empty one", "program": "The DFT code, and icet 4.0 for the arrangement", "known_error": "We have no test on such alloys, and in our tests on seven alloys with a gap and no moments, whose interaction parameters were between 0 and 0.25 eV, those lay 0.03 eV from measured or fitted values on average, usually above."}, "notes": ["In our tests two codes' mixing energies differed by up to 1.3 meV per atom, which here would be 0.06 eV in the interaction parameter.", "Without a U, r²SCAN's gap in a compound with moments on an open d shell can be several times too narrow, or missing.", "r²SCAN can choose the wrong magnetic order for an end member, or give one to a crystal that really has none.", "Spin–orbit coupling is left out, which may narrow the gap.", "The cell holds only 4 Hg atoms, so it is a rough stand-in for a random alloy.", "The distances are means over each shared site's 4 nearest atoms."], "structure": {"cell": {"a": 7.934, "b": 6.769, "c": 6.521}, "sites": [["Cu", "4b", 0.2519, 0.1758, 0], [{"Hg": 0.25, "Mn": 0.75}, "2a", 0, 0.6533, -0.0075], ["Si", "2a", 0, 0.3245, 0.4913], ["Se", "2a", 0, 0.3037, 0.844], ["Se", "2a", 0, 0.6488, 0.3877], ["Se", "4b", 0.2324, 0.16, 0.3674]], "relaxed_in": "r²SCAN", "starting_structure": "one between the relaxed Cu2HgSiSe4 and Cu2MnSiSe4, both begun in the structure of Cu2HgSiSe4, which is a calculated one from the Materials Project"}, "values": {"band_gap_eV": null, "mixing_energy_meV_per_atom": 0.9, "interaction_parameter_eV_per_shared_site": 0.04, "formation_energy_eV_per_atom": -0.471, "net_spin_moment_μB_per_atom": 0.0, "mean_sizes_of_spin_moments_in_atomic_spheres_μB": {"Mn": 4.27}, "density_g_per_cm3": 5.33, "volume_Å3_per_atom": 21.89, "volume_above_vegards_law_percent": 0.0, "mean_nearest_neighbour_distances_Å": {"Hg–Se": 2.67, "Mn–Se": 2.55}}, "ground_state": {"method": "r²SCAN", "program": "dft", "energy_above_hull_meV_per_atom": 4}, "notes_on_the_results": {"notes": ["Its gap in HSE06 has no value. The magnetic cell is over our size limit for HSE06, of about 1370 valence electrons.", "Among measured and predicted phases the hull is of Cu3SiSe4 (I-42m), MnSe (F-43m), SiSe2 (P2_1/c), Hg and Cu4Si (P2_13), and lies 3 meV per atom below the end members in this structure, from which the mixing energy is taken.", "The cell's spins were started in the antiferromagnetic order that was found for Cu2MnSiSe4. No other start was tried, so a lower state may exist, and a real alloy's spins may be disordered. The mixing energy is taken from each end member's own lowest state, which for Cu2HgSiSe4 has no moments.", "The structure is the supercell's average, in Cu2HgSiSe4's symmetry, and the atoms lie up to 0.13 Å from its sites. A learned potential took the relaxation's first steps, and DFT finished it.", "The formation energy is relative to fcc Cu, antiferromagnetic δ-Mn (lower in r²SCAN than its usual form), solid Hg, diamond Si and trigonal Se.", "The MnSe on the hull lies 40 meV per atom below its usual form, which is in space group Fm-3m (COD 1541251).", "The SiSe₂ on the hull lies 9 meV per atom below a measured form, which is in space group Ibam (COD 2107125)."]}, "run_times": {"this_property": ["r²SCAN single point, 6 runs (16 atoms): from 11 s (36 k-points, light settings) to 33 s (120 k-points) on 4 vCPUs (AMD EPYC), summing to 2.1 min.", "r²SCAN relaxation (16 atoms, 54 k-points, 5 steps): 11 s on 16 vCPUs (AMD EPYC).", "r²SCAN single point with band energies (16 atoms, 72 k-points, bands at 93 k-points): 20 s on 16 vCPUs (AMD EPYC).", "r²SCAN single point with band energies (16 atoms, 72 k-points, bands at 4 k-points): 22 s on 4 vCPUs (AMD EPYC).", "r²SCAN+SOC single point with band energies, 2 runs (16 atoms, 36 k-points): 23 s (with a search for the band edges over many further k-points) and 37 s (bands at 13 k-points) on 16 vCPUs (AMD EPYC).", "The learned potential PET-OMat, first guess at the structure, which DFT may not use (16 atoms): 12 s on 4 vCPUs (Intel Xeon).", "r²SCAN single point, 9 runs (spin-polarised): from 32 s (16 atoms, 24 k-points, light settings) to 66 s (32 atoms, 12 k-points, light settings) on 4 vCPUs (Intel Xeon), summing to 6.6 min.", "r²SCAN single point, 9 runs (spin-polarised): from 23 s (32 atoms, 12 k-points, light settings) to 11 min (128 atoms, 18 k-points) on 16 vCPUs (Intel Xeon), summing to 17 min.", "r²SCAN relaxation, 3 runs (spin-polarised): from 43 s (16 atoms, 36 k-points, 5 steps) to 21 min (128 atoms, 12 k-points, 4 steps) on 16 vCPUs (Intel Xeon), summing to 23 min.", "r²SCAN single point with band energies, 4 runs (spin-polarised): from 1.7 min (32 atoms, 54 k-points, bands at 5 k-points) to 66 min (128 atoms, 18 k-points, bands at 52 k-points) on 16 vCPUs (Intel Xeon), summing to 1.8 h.", "The learned potential PET-OMat, relaxations of the shaken end members, with the choice of their supercell (128 atoms): 50 s on 4 vCPUs (AMD EPYC).", "icet and the learned potential PET-OMat, search for a special quasirandom structure, and its relaxation to start DFT from (128 atoms): 40 s on 4 vCPUs (AMD EPYC).", "Together these used 41 vCPU-hours.", "Of these, the runs added for a random alloy's supercell (methods run: r²SCAN, a learned potential) used 41 vCPU-hours.", "A calculation may also rest on runs that weren't added for it.", "Its runs, timed or not, include those on its pure end members."]}}